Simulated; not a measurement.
{"formula": "KCuF3", "space_group": "I4/mcm", "property": "the optical frequencies, with the atoms that move in each", "method": {"name": "lattice dynamics at Γ, starting from the crystal as relaxed in r²SCAN", "program": "our DFT code", "run_in": "r²SCAN", "as_run": ["Our DFT code calculated the vibrations at Γ from displacements in r²SCAN, for the relaxed crystal, in its magnetic order."], "in_general": "The harmonic frequencies at the zone centre of the primitive cell are calculated in the ground state's own method and magnetic order, for a metal or an insulator. They leave out the longitudinal shift, anharmonicity and the rest of the zone, so they can't show that a crystal is stable. Against 15 or more crystals' measurements, r²SCAN's and HSE06's highest frequency was typically 2 or 3% off, more if soft. Our DFT code gives the force constants, or VASP the forces on displaced atoms, from which our own scripts take them. The scripts impose the crystal's symmetry and the acoustic sum rule, and find the modes."}, "notes": ["Our DFT code calculated the vibrations at Γ from displacements in r²SCAN, for the relaxed crystal, in its magnetic order."], "values": {"lowest_optical_vibration_at_Γ_in_cm⁻¹": 56, "highest_vibration_at_Γ_without_the_longitudinal_shift_in_cm⁻¹": 496}, "structure": {"cell": {"a": 5.828, "c": 7.812}, "sites": [["K", "4a", 0, 0, 0.25], ["Cu", "4d", 0, 0.5, 0], ["F", "4b", 0, 0.5, 0.25], ["F", "8h", 0.2287, 0.7287, 0]], "relaxed_in": "r²SCAN", "starting_structure": "a measured one from the Crystallography Open Database"}, "notes_on_the_results": {"notes": ["Optical vibrations at Γ in cm⁻¹, each with the element that has the largest share of its kinetic energy: 56 (×2, 99% F), 80 (100% F), 126 (×2, 73% K), 127 (×2, 99% K), 129 (75% K), 137 (100% K), 164 (×2, 67% F), 185 (91% F), 199 (×2, 55% Cu), 215 (100% F), 239 (×2, 67% F), 239 (71% F), 249 (×2, 100% F), 277 (100% F), 292 (91% Cu), 357 (100% F), 487 (84% F), 492 (×2, 70% F), 496 (100% F). In a polar crystal these are the transverse frequencies.", "Each element's frequency in cm⁻¹, if one of its atoms moved in every primitive cell, all in step, with the other atoms held, as a root mean square over sites and directions: K 121, Cu 253 and F 279. The root mean square of all the frequencies at Γ, with the three acoustic ones as zero, is 250 cm⁻¹."]}, "run_times": {"this_calculation": ["Our DFT code, r²SCAN finite-difference Γ-point phonons with their ground state, 2 runs (20 atoms, spin-polarised): 12 min (360 k-points) and 15 min (96 k-points) on 16 vCPUs."]}}